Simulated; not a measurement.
{"material": "an amorphous solid of 80.0% TeO₂, 5.0% Li₂O, 15.0% Nb₂O₅ by moles", "nominal_atomic_percent": {"Li": 2.78, "Nb": 8.33, "O": 66.67, "Te": 22.22}, "how_its_cells_were_made": "The learned potential PET-MAD-S 1.6 cooled 6 melts of about 100 atoms (starting temperature 4000 to 4400 K) at 110 to 120 K/ps, with its pressure corrected to DFT's, to 45% of their starting temperature, and then to 300 K in a few ps. VASP, in r²SCAN+rVV10 without spin, then relaxed each glass's atoms and volume at 0 K. Springs kept the hot anions from pairing. So fast a quench leaves more disorder than a real glass has, and the composition may really crystallise or unmix.", "cells": 6, "density": {"method": "The volume that VASP's r²SCAN+rVV10 gave after the learned potential's quench.", "known_error": "It was 4% from the measured density (root mean square) in 45 oxide glasses and dense films.", "g_per_cm3": 5.1}, "thermal_conductivity": {"method": "Calculated by the harmonic theory of Allen and Feldman, in r²SCAN+rVV10 without spin, by our plane-wave PAW DFT code. That relaxed each cell's atoms again at its volume, to 0.003 eV/Å, and found its force constants by perturbation theory, at 500 eV and Γ. They were interpolated to 4×4×4 wavevectors, with the long-ranged forces of the Born charges. A mode's diffusivity sums its couplings to the others by the heat flux, and we gave that sum's delta function a Gaussian's standard deviation of 0.95 to 1 meV, which is four spacings of the lower half of the modes. The modes have Bose–Einstein statistics, and the structure is frozen at every temperature. Anharmonicity, the long free paths of sound waves, any electrons' heat and a film's interfaces are left out.", "known_error": "It usually reads low, and it failed its check on films. For about 55 bulk oxide glasses at room temperature, it gave a median 0.8 of the measured value, and 0.65 to 1.1 for eight in ten. About a quarter of those were measured as diffusivities, which we multiplied by our own heat capacities. For 19 oxide and nitride films the median was 0.8 too, but that range was 0.5 to 1.6, and it predicted the changes between one laboratory's films no better than assuming none. In–Zn and In–Ga–Zn oxides read 0.45 to 0.75, and no oxide of Hf or Zr could be checked. Other temperatures are nearly unchecked, and the cold values can be much lower still, as Si₃N₄'s was at 100 K.", "numerical_tests": "In tests on three to fourteen oxide cells each, other k-points, a higher cutoff or HSE06 moved the value at 300 K by under 2%. Twice the atoms moved Al₂O₃'s by 2%, and SiO₂'s by −1 ± 8%. VASP's force constants, with our own sum, agreed within 3% in two cells.", "cautions": ["Some of these results are doubtful; see the notes after them."], "at_300_k_w_per_m_k": 0.551, "its_standard_error_over_the_cells": 0.01, "by_cell_at_300_k_w_per_m_k": {"1": 0.556, "2": 0.531, "3": 0.584, "4": 0.594, "5": 0.505, "6": 0.535}, "thermal_diffusivity_at_300_k_mm2_per_s": 0.264, "by_temperature_w_per_m_k": {"100 K": 0.305, "150 K": 0.399, "200 K": 0.466, "250 K": 0.515, "300 K": 0.551, "400 K": 0.597, "500 K": 0.623, "600 K": 0.639}, "notes_on_the_results": {"cautions": ["In cells 5 and 6, some interpolated modes away from Γ are imaginary, and are left out."]}}, "minimum_thermal_conductivity": {"method": "Cahill and Pohl's formula, for comparison, with the speeds of sound from Voigt's averages of VASP's r²SCAN+rVV10 elastic constants. For those a learned potential proposed how the ions follow a strain.", "known_error": "For about 75 oxides and nitrides, the value at 300 K was a median 1.0 times the measured one, and 0.7 to 1.6 for eight in ten. Such cells' Young's moduli average about a fifth under the measured ones, so the speeds are probably a tenth low.", "longitudinal_and_transverse_speeds_km_per_s": [3.29, 1.88], "at_300_k_w_per_m_k": 0.61, "at_high_temperature_w_per_m_k": 0.64}, "thermodynamics": {"method": "Our harmonic sums over the same r²SCAN+rVV10 modes of our DFT code, at constant volume.", "known_error": "They weren't checked against measurements. They leave out anharmonicity, expansion, the glass transition and the configurational entropy.", "heat_capacity_j_per_g_k": {"100 K": 0.191, "150 K": 0.271, "200 K": 0.331, "250 K": 0.375, "300 K": 0.408, "400 K": 0.451, "500 K": 0.475, "600 K": 0.491}, "vibrational_entropy_at_300_k_j_per_k_and_mole_of_atoms": 22.7, "zero_point_energy_mev_per_atom": 64.8}, "vibrations": {"method": "Our sums over the same harmonic r²SCAN+rVV10 modes and Allen–Feldman diffusivities of our DFT code, with the cells pooled. A participation ratio is 1 where all atoms share a mode's energy equally.", "known_error": "They weren't checked against measurements. In four cells of various glasses, VASP's wavenumbers agreed within about 5 cm⁻¹ (root mean square). So small a cell describes the lowest band poorly, and overstates a localised mode's participation ratio.", "columns": ["per cent of the modes", "their mean diffusivity in mm²/s", "per cent of the conductivity at 300 K", "their mean participation ratio at Γ", "per cent of the infrared intensity at Γ, by the Born charges of every cell"], "by_wavenumber_per_cm": {"0 to 50": [4.4, 0.557, 12.1, 0.26, 0.5], "50 to 100": [9.7, 0.348, 16.4, 0.29, 1.8], "100 to 150": [9.5, 0.271, 12.3, 0.36, 2.7], "150 to 200": [9.4, 0.252, 10.9, 0.41, 5.0], "200 to 250": [9.0, 0.246, 9.9, 0.39, 6.4], "250 to 300": [8.4, 0.247, 8.9, 0.37, 7.6], "300 to 350": [7.1, 0.244, 7.0, 0.36, 7.8], "350 to 400": [6.5, 0.204, 5.1, 0.28, 6.4], "400 to 450": [5.8, 0.168, 3.5, 0.22, 6.2], "450 to 500": [4.5, 0.154, 2.2, 0.16, 7.3], "500 to 550": [3.4, 0.156, 1.6, 0.12, 7.3], "550 to 600": [3.6, 0.193, 1.9, 0.15, 10.2], "600 to 650": [4.5, 0.215, 2.4, 0.2, 12.5], "650 to 700": [3.4, 0.261, 2.0, 0.21, 6.6], "700 to 750": [3.3, 0.297, 1.9, 0.2, 4.7], "750 to 800": [3.4, 0.242, 1.4, 0.17, 3.4], "800 to 850": [1.8, 0.174, 0.5, 0.13, 1.6], "850 to 900": [1.4, 0.082, 0.2, 0.07, 1.4], "900 to 950": [0.7, 0.012, 0.0, 0.04, 0.5], "950 to 1000": [0.1, 0.002, 0.0, 0.02, 0.0]}}, "dielectric_response": {"method": "Perturbation theory in r²SCAN+rVV10 by our DFT code, on a shifted 2×2×2 mesh, with the ions' part from the harmonic modes at Γ. One soft mode can dominate that part in a cell, so these are medians over every cell.", "known_error": "These weren't themselves checked against measurements. In 356 oxide cells both constants were a median 2% above those of a method in VASP, whose static constant erred by about 25% against measured oxides. That one was 1.6 to 1.8 times too high for five of nine films with much La or Zr, and only 0.4 to 0.6 of the four highest measured constants, those of Nb₂O₅, SrTa₂O₆, LaLuO₃ and a bismuth borate.", "electronic_dielectric_constant": 4.5, "static_dielectric_constant": 26.8, "mean_born_charges_e": {"Li": 1.18, "Nb": 5.99, "O": -2.24, "Te": 4.33}}, "run_times": ["r²SCAN+rVV10 relaxation, perturbation theory with a field and Allen–Feldman sums in our DFT code, 6 runs (97 to 102 atoms): 676 to 858 s each on 16 vCPUs (AMD EPYC, Intel Xeon)."]}